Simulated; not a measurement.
{"film": "amorphous In–Ga–Zn oxide (In:Ga:Zn = 1:4:1)", "defect": "an oxygen vacancy", "method": "Plane-wave PAW DFT in VASP 6.6.1, with the potentials In_d, Ga_d_GW, Zn, O and H, at 450 eV, in a periodic amorphous cell of about 72 metal atoms, made self-consistent at the one k-point (¼, ¼, ¼). Each run begins with a rough one in PBEsol, which in a charged cell gives a BRMIX warning, as it starts from neutral atoms. Every run is a single point at a structure that r²SCAN relaxed in our DFT code, in a cell that a learned potential had quenched. A defect's structure is a minimum from a search about one site. It needn't be the lowest there, nor its charge the stable one. The cell has one defect for about 100 O, and a uniform background cancels any charge. Its O are matched to the perfect film's by the least movement, which also names any vacant site, and a distance from the defect is from the nearest of that site and its H. r²SCAN and LAK are meta-GGAs, and HSE06 is a screened hybrid. A quadrupole coupling, as NMR sees it, is C_Q = eQV_zz/h, where V_zz is the largest principal value in size of the electric field gradient at the nucleus, with the atoms at rest and no spin. η is that tensor's asymmetry, from 0 to 1, and near 1 the sign of C_Q means little. Q is 2.85783 for ²H, −25.58 for ¹⁷O, 772 for ¹¹⁵In, 107 for ⁷¹Ga and 122 for ⁶⁷Zn, in mb (Pyykkö, Mol. Phys. 116, 1328, 2018), the last good to 8%. The cores are frozen, so their polarisation is left out. The atoms described are any H, any hydroxyl's O, the nearest metal to any H on metal and, where electrons are trapped, the nearby metal or pair of metals whose spheres gain most s electrons in r²SCAN. Beside an H, those must also match the metals that hold the electrons in our DFT code. If that leaves no O or no metal, the most changed one is added, which is that within 4 Å whose 1s level the defect moves most, up or down. In, Ga and Zn count as bonded to O within 2.65, 2.35 and 2.5 Å, and to H within 2.45, 2.2 and 2.25, and H to O within 1.3.", "film's_making": "The film is modelled by 8 cubic, periodic and stoichiometric cells of 174 atoms, with no surface and no hydrogen of their own. A learned potential cooled each from a melt, at 10 K/ps from 1,900 to 700 K, at no pressure. r²SCAN relaxed the cells to zero pressure, though a cube keeps a shear stress of about 1 GPa, and aged them: it put a vacancy (neutral, and +2) or a proton at each O, or a hydride beside each metal atom, relaxed, undid that and relaxed again, and kept any form that was over 0.04 eV lower with no O–O or metal–metal bond. A wider search can still find lower ones. A sputtered or ALD film isn't made so, and its structure may differ.", "known_errors": "Against PySCF's r²SCAN with all electrons in 11 small molecules, the gradients at In, Ga and Zn were on average 10 to 12% too small with the usual potentials, and 2 to 4% with semicore ones, which free the next s and p shells. With either they were about 4% too small at O, and 3% too large at H. In four cells of amorphous InGaZnO₄, semicore potentials raised In's by 10%, Ga's by 9% and Zn's by 4%. No value here is corrected for that. In five defects' cells with the usual potentials, a cutoff of 600 eV or four k-points moved an element's in r²SCAN by under 1% on average. No larger cell was tried, and no second code has repeated a film.", "lab_check": "Against seven measured couplings of Zn, Ga and O in crystalline oxides and hydroxides, r²SCAN's median miss was 20%, which misses our bar of 15%, LAK's 20% and HSE06's 18%. r²SCAN's were 20 to 26% too small at three Ga, 43% at the one Zn, and up to 17% too large at three O. With semicore potentials, which we tried afterwards, its median miss was 18%. We found none at In or H, or in a film.", "series": "Quadrupole couplings: oxygen vacancies in amorphous In–Ga–Zn oxide (In:Ga:Zn = 1:4:1)", "cell": {"name": "cell 5, site 136", "atoms_with_no_defect": "In12 Ga48 Zn12 O102", "side_Å": 12.86, "film's_density_g/cm³": 5.53}, "charge": "+2", "metals_about_the_vacant_site_in_the_perfect_film": "In2Ga", "atoms_within_4_Å_of_the_defect_or_described_below,_by_their_numbers_in_this_cell,_xyz_in_Å": "the vacant site: 0.00 0.00 0.00; In 11: 1.87 -0.11 1.36; O 83: 0.18 0.66 2.24; O 135: 2.20 -0.95 -0.53; O 77: -1.10 2.18 -0.61; O 102: -1.30 -2.20 -0.60; Ga 28: -0.76 -1.43 -2.14; In 4: -1.28 1.93 1.56; O 104: 0.76 -0.55 -2.85; Ga 41: 2.30 0.20 -2.00; O 114: -1.97 -0.06 -2.46; O 168: -2.95 0.77 1.15; Ga 38: -1.49 1.74 -2.32; O 142: -1.67 -1.51 2.57; O 93: 2.62 1.93 1.19; Ga 56: -0.19 -0.88 3.46; O 122: 2.46 2.03 -1.64; Zn 69: -0.24 -3.66 -0.08; O 134: 1.53 -1.45 3.01; Ga 21: -3.25 -0.94 1.86", "nuclei": [{"nucleus": "¹⁷O of atom 102", "is": "the most changed O within 4 Å", "neighbours_(and_how_many_O_each_metal_has)": "Ga at 1.81 Å (4 O), Zn at 1.88 Å (4 O), Zn at 2.05 Å (4 O)", "from_the_defect_Å": 2.63, "in_the_perfect_film": "Ga at 1.84 Å (4 O), Zn at 1.92 Å (4 O), In at 2.26 Å (5 O)", "moved_from_there_Å": 1.03, "in_the_perfect_film_in_r²SCAN": {"C_Q_MHz": 5.15, "η": 0.39}, "C_Q_MHz": {"r²SCAN": -5.14, "LAK": -4.88, "HSE06": -5.31}, "η": {"r²SCAN": 0.72, "LAK": 0.7, "HSE06": 0.71}}, {"nucleus": "¹¹⁵In of atom 4", "is": "the most changed metal within 4 Å", "neighbours": "O at 2.05, 2.08, 2.12, 2.19 and 2.26 Å; nearest metal Zn at 3.04 Å", "from_the_defect_Å": 2.79, "in_the_perfect_film": "O at 2.07, 2.09, 2.09, 2.14 and 2.17 Å; nearest metal Zn at 3.01 Å", "moved_from_there_Å": 0.69, "in_the_perfect_film_in_r²SCAN": {"C_Q_MHz": -201, "η": 0.74}, "C_Q_MHz": {"r²SCAN": 171, "LAK": 169, "HSE06": 180}, "η": {"r²SCAN": 0.31, "LAK": 0.32, "HSE06": 0.31}}], "other_atoms_within_4_Å": {"columns": "the atom (and its neighbours), its distance from the defect in Å, C_Q in MHz in the perfect film in r²SCAN, the same here in r²SCAN, LAK and HSE06, and η here in r²SCAN", "rows": ["In 11 (5 O) 2.31 -189 -247 -244 -259 0.35", "O 83 (In2Ga, was InGa2) 2.34 3.23 3.99 3.66 4.20 0.46", "O 135 (InGa2) 2.45 5.71 6.12 5.71 6.35 0.27", "O 77 (InGaZn) 2.52 3.75 4.40 4.01 4.65 0.95", "Ga 28 (4 O) 2.68 -12.5 28.1 28.0 29.0 0.74", "O 104 (Ga3) 3.00 6.02 6.15 5.83 6.32 0.37", "Ga 41 (4 O) 3.06 9.8 15.7 15.8 16.4 0.28", "O 114 (Ga3) 3.15 6.01 6.23 5.78 6.47 0.07", "O 168 (InGa2) 3.25 5.17 5.20 4.85 5.39 0.36", "Ga 38 (4 O) 3.26 15.7 18.0 18.1 18.8 0.17", "O 142 (InGa2) 3.41 4.82 5.73 5.31 5.95 0.67", "O 93 (In2Ga2, was InGa2) 3.46 4.40 -3.45 -3.31 -3.54 0.71", "Ga 56 (5 O) 3.58 13.7 14.6 15.0 15.1 0.90", "O 122 (InGa2Zn) 3.58 -4.14 -4.44 -4.24 -4.58 0.15", "Zn 69 (4 O) 3.67 28.9 27.6 27.9 28.2 0.82", "O 134 (InGa2) 3.68 5.83 4.87 4.58 5.08 0.72", "Ga 21 (4 O) 3.86 16.9 -13.9 -14.0 -14.8 0.82"]}, "run_times": ["r²SCAN ground state, with core levels and field gradients, in VASP, 2 runs (173 to 174 atoms): 490 to 1,058 s each on 16 vCPUs (Intel Xeon).", "LAK ground state, with core levels and field gradients, in VASP (173 atoms): 1,410 s on 16 vCPUs (AMD EPYC).", "HSE06 ground state, with core levels and field gradients, in VASP (173 atoms): 3,153 s on 16 vCPUs (Intel Xeon)."]}